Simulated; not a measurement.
{"formula": "Ti8Sn2Bi", "space_group": "C2/m", "property": "relaxed structure and formation energy", "method": {"name": "r²SCAN", "program": "our DFT code", "known_error": "On alloys and other crystals with few anions or none in our tests, it missed measured formation enthalpies by 0.05 eV per atom and volumes by 1.5% on average. Its competing phases and elements may have used any of our builds. Put on one zero, their energies agreed within 0.13 meV per atom in nine of ten, but about one magnetic run in fifty ended in another state."}, "notes": ["DFT took every step of the relaxation. No distortion of lower symmetry was looked for, except any that an order of spins or orbitals brings, so the crystal may be unstable against one.", "The values with spin–orbit coupling rest on a further run, with no atom moved and the spins started along c. All the others leave it out. In our tests on six compounds, our DFT code and VASP differed by 0.01 eV per atom on average in the coupling's effect on the formation energy.", "The hull is built from a list of measured and predicted phases of these elements, in the same method. Most of those were relaxed by a learned potential and then loosely by DFT, which in a few left the potential's cell as it was.", "In our tests the cohesive energies of 22 transition metals missed by 0.4 eV per atom on average, and a compound carries its elements' errors in proportion.", "Without spin–orbit coupling, which lowers free atoms of Tl, Pb, Bi and Po, the cohesive energy is too high.", "The states at the Fermi level are averaged over about 0.1 eV.", "A label such as Ti1 counts that element's sites, in the structure's order.", "The formation energy is relative to ω-Ti (lower in r²SCAN than its usual form), grey Sn and rhombohedral Bi.", "Our list of phases has no other structure of this formula, so none was compared.", "r²SCAN puts grey tin, the reference for Sn, about 0.1 eV per atom too far below white tin, the metal (against the real difference in Mehl et al., arXiv:2010.07168). So a metal's formation energy can be about 0.1 eV too high for each Sn atom, as our fit to measured intermetallics also finds, with a wide scatter. That changes its energy above the hull only where elemental Sn is a competing phase.", "r²SCAN can give a metal moments that are too large, or that the real one lacks, and can choose the wrong order."], "caution": "Some of these results are doubtful; see the notes after them.", "values": {"formation_energy_eV_per_atom": -0.254, "energy_above_hull_meV_per_atom": 64, "cohesive_energy_eV_per_atom": 4.46, "band_gap_eV": 0.0, "states_at_fermi_level_per_eV_per_atom": 0.69, "unenhanced_sommerfeld_coefficient_mJ_per_K2_per_mol_of_atoms": 1.62, "density_g_per_cm3": 6.7, "volume_Å3_per_atom": 18.67, "magnetic_order": "antiferromagnetic", "kind_of_order_is_decided_in_this_method": true, "net_moment_μB_per_formula_unit": 0.0, "formation_energy_with_spin_orbit_eV_per_atom": -0.242, "band_gap_with_spin_orbit_eV": 0.0, "states_at_fermi_level_with_spin_orbit_per_eV_per_atom": 0.69, "dimensions_of_bonding": 3, "is_polar": false, "nearest_neighbours_Å": {"Ti–Ti": 2.77, "Ti–Sn": 2.79, "Ti–Bi": 2.85}, "neighbours": {"Ti1": "3 Sn (2 at 2.79 and 1 at 3.29 Å), 10 Ti (4 at 2.80 to 2.92 and 6 at 3.30 to 3.43 Å) and 1 Bi at 2.85 Å", "Ti2": "9 Ti at 2.77 to 3.42 Å, 3 Sn (1 at 2.86 and 2 at 3.06 Å) and 1 Bi at 3.00 Å", "Ti3": "8 Ti (3 at 2.77 to 2.90 and 5 at 3.30 to 3.34 Å), 3 Sn (1 at 2.92 and 2 at 2.93 Å) and 2 Bi at 2.99 Å", "Ti4": "9 Ti (7 at 2.80 to 3.04 and 2 at 3.43 Å), 2 Sn at 2.84 and 3.13 Å and 2 Bi at 3.16 Å", "Sn": "11 Ti at 2.79 to 3.29 Å", "Bi": "12 Ti at 2.85 to 3.16 Å [distorted cuboctahedron]"}, "shortest_distances_of_other_pairs_Å": {"Sn–Bi": 3.67, "Sn–Sn": 3.72}, "lowest_mixture_of_other_formulas": [{"formula": "Ti3Sn", "space_group": "Pm-3n", "share_of_atoms": 0.727, "formation_energy_eV_per_atom": -0.344, "structure_is_by_analogy": true}, {"formula": "Ti2Bi", "space_group": "I4/mmm", "share_of_atoms": 0.273, "formation_energy_eV_per_atom": -0.248, "structure_is_from": "the Materials Project"}], "energy_above_that_mixture_meV_per_atom": 64}, "structure": {"cell": {"a": 14.122, "b": 4.642, "c": 7.171, "beta": 119.08}, "sites": [["Ti", "4i", 0.0896, 0, 0.4527], ["Ti", "4i", 0.1823, 0, 0.8984], ["Ti", "4i", 0.3506, 0, 0.8033], ["Ti", "4i", 0.4691, 0, 0.2652], ["Sn", "4i", 0.294, 0, 0.3541], ["Bi", "2a", 0, 0, 0]], "relaxed_in": "r²SCAN", "before_relaxation": {"source": "a calculated one from the Alexandria database", "space_group": "C2/m", "cell": {"a": 13.973, "b": 4.638, "c": 7.148, "beta": 118.4}, "sites": [["Ti", "4i", 0.088, 0, 0.4497], ["Ti", "4i", 0.1773, 0, 0.8949], ["Ti", "4i", 0.3424, 0, 0.7869], ["Ti", "4i", 0.4689, 0, 0.252], ["Sn", "4i", 0.2962, 0, 0.3497], ["Bi", "2a", 0, 0, 0]]}}, "notes_on_the_results": {"notes": ["Started from a learned potential's guess instead, DFT relaxes the crystal into another form, which isn't clearly lower."]}, "run_times": {"relaxation_and_ground_state": ["The learned potential PET-MAD, first guess at the structure, which DFT may not use (11 atoms): 14 s on 4 vCPUs (AMD EPYC).", "Our DFT code, r²SCAN single point, 5 runs (11 atoms): from 10 s (240 k-points, light settings) to 20 s (48 k-points, spin-polarised) on 4 vCPUs (AMD EPYC), summing to 71 s.", "Our DFT code, r²SCAN single point, 85 runs (spin-polarised): from 9 s (11 atoms, 240 k-points, light settings) to 2.8 min (22 atoms, 144 k-points, light settings) on 16 vCPUs (AMD EPYC), summing to 50 min.", "Our DFT code, r²SCAN relaxation, 6 runs (spin-polarised): from 15 s (11 atoms, 80 k-points, 6 steps) to 55 s (22 atoms, 96 k-points, 6 steps) on 16 vCPUs (AMD EPYC), summing to 3.7 min.", "Our DFT code, r²SCAN single point, 4 runs (spin-polarised, light settings): from 2.1 min (22 atoms, 135 k-points) to 7.3 min (11 atoms, 240 k-points) on 16 vCPUs (AMD EPYC), summing to 18 min.", "Our DFT code, r²SCAN single point with band energies (22 atoms, 210 k-points, bands at 178 k-points, spin-polarised): 2.1 min on 16 vCPUs (AMD EPYC).", "Our DFT code, r²SCAN single point with density of states (22 atoms, 48 k-points, 384-point k-mesh for the density of states, spin-polarised): 53 s on 16 vCPUs (AMD EPYC).", "Our DFT code, r²SCAN+SOC single point with density of states (22 atoms, 48 k-points, 384-point k-mesh for the density of states): 2.7 min on 16 vCPUs (AMD EPYC).", "Together these used 21 vCPU-hours."]}}